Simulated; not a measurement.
{"formula": "Ba2TiSe2S2", "space_group": "I4/mmm", "property": "dielectric response", "method": {"name": "r²SCAN perturbation theory for the field, and r²SCAN+rVV10 finite displacements for the vibrations, at 0 K", "program": "dft", "known_error": "In our tests against measurements, in r²SCAN, electronic permittivities were typically 5% off (81 crystals)."}, "caution": "Some of these results are doubtful; see the notes after them.", "values": {"static_permittivity": null, "electronic_permittivity": null, "ionic_permittivity": null, "refractive_index": null, "principal_refractive_indices": null, "birefringence": null, "reflectance_below_the_gap": null, "electronic_polarisability_Å3_per_formula_unit": null, "static_permittivity_tensor": null, "electronic_permittivity_tensor": null, "born_charges_e": null, "infrared_active_frequencies_cm-1": null, "permittivity_that_each_adds": null, "other_optical_frequencies_cm-1": null, "highest_polar_longitudinal_frequency_cm-1": null}, "structure": {"cell": {"a": 4.782, "c": 16.252}, "sites": [["Ba", "4e", 0, 0, 0.3616], ["Ti", "2a", 0, 0, 0], ["Se", "4e", 0, 0, 0.1615], ["S", "4c", 0, 0.5, 0]], "relaxed_in": "r²SCAN+rVV10", "starting_structure": "a guess, made by putting other elements into another crystal's structure, and relaxing or resizing it with learned potentials"}, "ground_state": {"method": "r²SCAN+rVV10", "program": "dft", "energy_above_hull_meV_per_atom": 0, "magnetic_order": "none"}, "notes_on_the_results": {"notes": ["The numbers that follow are only as calculated, and are too unsure to count as results. In r²SCAN+rVV10 the gap is only 0.05 eV, under our limit of 0.1 eV, below which the response to a field may not be converged.", "Electronic permittivity ε∞, with the ions held: 12.65 in the plane of a and b and 8.18 along c, with a mean of 11.16. Well below the gap and above the vibrations, the mean gives a refractive index of 3.341, and the birefringence is 0.697, with the lower index for a field along c. The least direct gap is only 0.05 eV in r²SCAN+rVV10, whose gaps are usually too narrow, so the electronic permittivity and the figures that grow with it may be too large. In our tests r²SCAN's ε∞ was 7% above measurement in GaAs, but 29% in Cu₂O, whose band edge has d states.", "Born charges in e, as means over directions: Ba +2.66, Ti +9.07 (principal values +5.17, +11.02 and +11.02), Se −3.07 (principal values −4.02, −2.60 and −2.60), S −4.13 (principal values −8.25, −2.77 and −1.37).", "The static permittivity is too unsure to count as a result. A vibration at Γ is imaginary, at 119i cm⁻¹, so in r²SCAN+rVV10 the crystal would distort, unless zero-point motion or heat holds it. The ions' response holds only at a minimum. Moving the atoms along the vibration at 119i cm⁻¹ would lower the space group to Imm2 or Fmm2, or further, depending on how its components are combined. From the electrons and the real vibrations alone, the static permittivity would be 27.8 in the plane of a and b and 22.5 along c, with a mean of 26.1. That leaves out a polar vibration that came out imaginary or at zero, so a real crystal's value may be far higher for a field along that vibration's dipole.", "Optical vibrations at Γ, without the longitudinal shift, in cm⁻¹: 119i* (×2), 66 (×2), 94* (×2), 107, 114 (×2), 117*, 120* (×2), 161*, 168, 174, 214*, 293* (×2). Those marked * are infrared-active. The lowest optical vibration's kinetic energy is 84% Ti and 12% S, and the highest one's 97% S. With the field that a long polar wave brings, the highest frequency in any direction is 378 cm⁻¹, and that vibration's kinetic energy is 77% S and 22% Ti.", "The remaining notes are on the crystal's structure and ground state.", "In r²SCAN+rVV10, a gap as narrow as this crystal's is often half the real one, or less."]}, "run_times": {"this_property": ["r²SCAN+rVV10 finite-difference Γ-point phonons with their ground state (7 atoms, 243 k-points): 64 s on 16 vCPUs (Intel Xeon).", "r²SCAN DFPT permittivity and Born charges with their ground state (7 atoms, 243 k-points, 6,174-point k-mesh for the density and further k-points of its own for the field's response): 1.8 min on 16 vCPUs (Intel Xeon).", "Together these used 45 vCPU-minutes."]}}